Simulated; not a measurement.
{"formula": "C17H14CuN3S", "space_group": "P-1", "property": "effective masses", "method": {"name": "r²SCAN+rVV10 without spin–orbit coupling or phonons, as the bare bands' conductivity masses, averaged over each edge's carriers at 300 K", "program": "The DFT code and BoltzTraP2 26.3.1"}, "notes": ["A carrier's mass is the harmonic mean over directions.", "The distance to the next band is the least at one k-point, among the states within 0.1 eV of the edge.", "A density-of-states mass gives the effective density of states at 300 K, and can lie under the conductivity mass where a band isn't parabolic.", "Values are capped at 50 mₑ. A heavier mass is only rough, and the interpolation's noise can make it far too light.", "Coordinates of k are in the reciprocal axes of the conventional cell.", "The remaining notes are on the crystal's structure and ground state.", "r²SCAN+rVV10 puts Cu's and Ag's filled d levels too high, so such a compound's gap is typically 0.6 to 1.1 eV too narrow, and can close."], "caution": "Some of these results are doubtful; see the notes after them.", "values": {"electron_mass_mₑ": 13, "electron_masses_by_direction_mₑ": {"at 18° from a": 7.3, "at 19° from the normal to the ab plane": 15, "at 6° from the normal to the ac plane": 38}, "electron_density_of_states_mass_mₑ": 7.8, "effective_density_of_conduction_states_at_300_K_per_cm3": 5.5e+20, "conduction_bottom_at": "zone-boundary point k = (0.5, −0.5, 0)", "distance_to_the_next_conduction_band_eV": 0.02, "hole_mass_mₑ": 5.4, "hole_masses_by_direction_mₑ": {"along a": 1.8, "at 3° from the normal to the ac plane": "over 50", "normal to the ab plane": "over 50"}, "hole_density_of_states_mass_mₑ": 6.1, "effective_density_of_valence_states_at_300_K_per_cm3": 3.8e+20, "valence_top_at": "zone-boundary point k = (0.5, −0.5, 0)", "distance_to_the_next_valence_band_eV": 0.17}, "structure": {"cell": {"a": 5.911, "b": 9.748, "c": 12.637, "alpha": 90.62, "beta": 103.54, "gamma": 97.98}, "sites": [["N", "2i", 0.0331, 0.4373, 0.2269], ["N", "2i", 0.307, 0.5072, 0.6586], ["N", "2i", 0.4044, 0.36, 0.0538], ["H", "2i", 0.0136, 0.9516, 0.3996], ["H", "2i", 0.0447, 0.1923, 0.4463], ["H", "2i", 0.0993, 0.6533, 0.2181], ["H", "2i", 0.1322, 0.5938, 0.3513], ["H", "2i", 0.1485, 0.1725, 0.9033], ["H", "2i", 0.2147, -0.0047, 0.114], ["H", "2i", 0.2495, 0.2271, 0.2028], ["H", "2i", 0.2464, 0.3061, 0.7099], ["H", "2i", 0.3425, 0.4348, 0.8161], ["H", "2i", 0.3699, 0.9484, 0.3298], ["H", "2i", 0.3405, 0.2044, 0.5906], ["H", "2i", 0.4459, 0.873, 0.7484], ["H", "2i", 0.4067, 0.3561, 0.4407], ["H", "2i", 0.4744, 0.1083, 0.8305], ["Cu", "2i", 0.1385, 0.4193, 0.0926], ["C", "2i", 0.0243, 0.5776, 0.2676], ["C", "2i", 0.0715, 0.0233, 0.1458], ["C", "2i", 0.0898, 0.154, 0.1941], ["C", "2i", 0.0851, 0.661, 0.7306], ["C", "2i", 0.1099, 0.8051, 0.5221], ["C", "2i", 0.0977, 0.8056, 0.7692], ["C", "2i", 0.1428, 0.8862, 0.4357], ["C", "2i", 0.1323, 0.0711, 0.8639], ["C", "2i", 0.2258, 0.6233, 0.6529], ["C", "2i", 0.2284, 0.4111, 0.7339], ["C", "2i", 0.2724, 0.718, 0.5676], ["C", "2i", 0.2999, 0.9022, 0.7772], ["C", "2i", 0.3165, 0.0341, 0.8238], ["C", "2i", 0.3421, 0.8836, 0.3959], ["C", "2i", 0.4325, 0.6531, 0.9814], ["C", "2i", 0.4708, 0.7143, 0.5258], ["C", "2i", 0.5052, 0.7978, 0.4412], ["S", "2i", 0.2093, 0.6687, 0.0351]], "relaxed_in": "r²SCAN+rVV10", "starting_structure": "a measured one from the Crystallography Open Database"}, "ground_state": {"method": "r²SCAN+rVV10", "program": "dft", "energy_above_hull_meV_per_atom": 221, "magnetic_order": "none"}, "notes_on_the_results": {"notes": ["Holes, whose edge lies at the zone-boundary point k = (0.5, −0.5, 0): 1.83 mₑ along a, 99 at 3° from the normal to the ac plane and 590 normal to the ab plane, with a harmonic mean of 5.37. Their density-of-states mass, with all bands and valleys, is 6.13 mₑ. At the edge's own wavevector, the next band lies 0.20 eV lower. Among the states within 0.1 eV of the edge, that vertical distance falls to about 0.17 eV.", "The gap of these bands, 1.18 eV, is well under HSE06's with spin–orbit coupling, 2.15, so their edges may be other states than the real ones, or have other shapes.", "The remaining notes are on the crystal's structure and ground state.", "Its volume ends 7% smaller than in the measured structure from which it began. The calculation leaves out thermal and zero-point expansion."], "on_the_method": {"known_error": "We have no test on bands as narrow as its electrons' and holes', whose masses depend strongly on the functional, and whose real carriers often hop as small polarons."}}, "run_times": {"this_property": ["r²SCAN+rVV10 single point with band energies, 4 runs (72 atoms, 16 k-points): from 22 s (bands at 43 k-points) to 94 s (bands at 320 k-points) on 16 vCPUs (AMD EPYC), summing to 3.9 min.", "BoltzTraP2, band interpolation and Boltzmann transport (72 atoms, 5 bands, 288 irreducible k-points): 3 s on 4 vCPUs (AMD EPYC).", "Together these used 62 vCPU-minutes."]}}